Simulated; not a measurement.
{"material": "amorphous Ge₃₁Se₄₄Te₂₅", "family": "selector and phase-change alloys", "design": {"base": "Se", "second": "Ge", "second_percent": 31, "third": "Te", "third_percent": 25, "fourth": null, "fourth_percent": 0}, "nominal_atomic_percent": {"Ge": 31.0, "Se": 44.0, "Te": 25.0}, "method": "A learned potential (a NEP) cooled 6 melts of about 100 atoms (starting temperature 1200 K) at 0.7 K/ps, under 0.3 GPa, and another, PET-MAD, annealed them. r²SCAN+rVV10 then relaxed each glass's atoms and volume at 0 K. The melts were cooled under a load, which was chosen to bring six trial glasses near their measured densities. So fast a quench leaves more disorder than a real glass has, and the composition may really crystallise or unmix. VASP then calculated the cells in r²SCAN+rVV10 at one k-point, without spin. A cell counts as relaxed if no force is over 0.15 eV/Å. A learned potential proposes how the ions follow a strain or a field, and directions in which it slides are pinned. That can leave one cell's modulus a fifth too high. The moduli are Voigt's averages, an upper bound. Neighbours are counted within 0.4 Å of the sum of their covalent radii but not across four-membered rings, and their means are over the atoms. The mean bond length averages each kind of bond's median. The formation energy is from the elements' crystals and molecules, whose runs had their own cutoff and k-meshes, with no correction. The electrons' responses are plain r²SCAN's. The spectrum is of independent electrons on a finer mesh, with the empty bands raised by HSE06's shift. Tauc's line is fitted where α is 100,000 to 400,000 per cm. The index is at 1550 nm, from that spectrum alone. The index leaves out the defects' absorption, below the Tauc gap or under 0.25 eV in r²SCAN. A nearly gapless cell's index can be a fifth from the others'.", "check_against_measurements": {"summary": "Against measurements on chalcogenide films and glasses, this method's mean error, and its root-mean-square error in a change, were: density 3% low and 4% (32 cases, and 1 with no value); Young's modulus 14% low and 20% (32 cases); index 7% high and 11% (18 cases); dielectric constant κ 4% high and 24% (8 cases, and 2 with no value); Tauc gap 22% low and 29% (27 cases). Over amorphous materials of all sorts, they were 1% high and 2% for 50 bond lengths, and 1% high and 13% for 53 coordination numbers. Between like materials the Tauc gap did no better than predicting no change. There were too few cases to judge dielectric constant κ. No formation energy or thermal conductivity was compared.", "properties": {"density": {"bar": "met", "least_change_taken_as_resolved": "10%"}, "Young's modulus": {"bar": "missed, with an error in a change of 20%, against a bar of 13% and 44% for predicting no change", "least_change_taken_as_resolved": "22%"}, "refractive index": {"bar": "missed, with an error in a change of 11%, against a bar of 3.5% and 22% for predicting no change", "least_change_taken_as_resolved": "13%"}, "mean bond length": {"bar": "missed, with an error in a change of 2.7% among films, against a bar of 2% and 22% for predicting no change", "least_change_taken_as_resolved": "4%"}, "mean coordination number": {"bar": "missed, with an error in a change of 13% (15% among films), against a bar of 10% and 69% for predicting no change", "least_change_taken_as_resolved": "17%"}}, "failed": {"Tauc gap, between like materials": "an error in a change of 29%, against a bar of 9% and 24% for predicting no change"}}, "remarks": ["Tauc's line is fitted to the cells' mean r²SCAN spectrum of independent electrons, raised by that much, where α is 100,000 to 400,000 cm⁻¹."], "density_g_per_cm3": {"mean": 4.651, "standard_error": 0.028, "cells": 6}, "youngs_modulus_gpa": {"mean": 17.823, "standard_error": 0.966, "cells": 6}, "refractive_index": {"mean": 3.052, "standard_error": 0.039, "cells": 4}, "static_dielectric_constant": {"mean": 13.728, "standard_error": 0.854, "cells": 4}, "tauc_gap_ev": {"mean": 1.059, "standard_error": 0.026, "cells": 4}, "mean_coordination": {"mean": 2.633, "standard_error": 0.013, "cells": 6}, "mean_bond_length_angstrom": {"mean": 2.482, "standard_error": 0.004, "cells": 6}, "formation_energy_ev_per_atom": {"mean": -0.102, "standard_error": 0.005, "cells": 6}, "reuss_lower_bound_on_youngs_modulus_gpa": 15.478, "neighbours": {"Ge": {"Ge": {"number": 0.108, "median_distance_angstrom": 2.543}, "Se": {"number": 2.699, "median_distance_angstrom": 2.388}, "Te": {"number": 1.005, "median_distance_angstrom": 2.632}}, "Se": {"Ge": {"number": 1.902, "median_distance_angstrom": 2.388}, "Te": {"number": 0.14, "median_distance_angstrom": 2.561}}, "Te": {"Ge": {"number": 1.247, "median_distance_angstrom": 2.632}, "Se": {"number": 0.247, "median_distance_angstrom": 2.561}, "Te": {"number": 0.707, "median_distance_angstrom": 2.789}}}, "spectrum": {"note": "Near and below the gap it includes the defect states that so fast a quench leaves.", "photon_energy_ev": [0.1, 0.6, 1.1, 1.6, 2.1, 2.6, 3.1, 3.6, 4.1], "epsilon_2": [0.0, 0.011, 0.666, 2.623, 5.858, 7.66, 8.053, 7.455, 7.383]}, "notes_on_the_results": {"remarks": ["HSE06's highest filled and lowest empty levels at Γ, which may be a defect's, lie 1.02, 0.84, 0.94, 1.17 eV apart in the cells. It puts the six levels on each side of the gap 0.44 eV further apart, on average, than r²SCAN does.", "The cells' own indices are 3.016, 2.958, 3.111, 3.118, and those cells' mean density is 4.653 g/cm³."]}, "run_times": ["melt and quench on a learned NEP in LAMMPS, and an anneal on PET-MAD-S 1.6, 6 runs (100 atoms): 1,242 to 1,302 s each on 4 vCPUs (AMD EPYC).", "r²SCAN+rVV10 relaxation in VASP, 6 runs (100 atoms): 890 to 2,050 s each on 16 vCPUs (AMD EPYC, Intel Xeon).", "r²SCAN response to a field in VASP, 4 runs (100 atoms): 1,478 to 4,305 s each on 16 vCPUs (AMD EPYC, Intel Xeon).", "r²SCAN+rVV10 force constants in VASP, 4 runs (100 atoms): 478 to 943 s each on 16 vCPUs (AMD EPYC, Intel Xeon).", "r²SCAN+rVV10 elastic constants in VASP, 6 runs (100 atoms): 647 to 2,067 s each on 16 vCPUs (AMD EPYC, Intel Xeon).", "HSE06 levels in VASP, 4 runs (100 atoms): 209 to 350 s each on 16 vCPUs (AMD EPYC).", "r²SCAN optical spectrum in VASP, 4 runs (100 atoms): 425 to 1,311 s each on 16 vCPUs (AMD EPYC, Intel Xeon)."]}